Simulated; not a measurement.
{"defect": "N in place of O", "place": "8.6 Å from the electrode's outer plane at interface 1, in the amorphous HfO₂", "stack": "amorphous HfO₂ between TiN(001) electrodes", "series": ["N in place of O, in a stack of amorphous HfO₂ between TiN(001) electrodes, by its depth", "Impurities in place of O in the middle of the oxide, in a stack of amorphous HfO₂ between TiN(001) electrodes, by the element", "N in place of O in the middle of the oxide, for amorphous HfO₂ between electrodes, by the electrode"], "model": "The clean cell has 289 atoms and an area of 116 Å², with sides of 10.8 and 10.8 Å. It repeats the electrode and the oxide with no vacuum, so it's a shorted capacitor with two interfaces, whose outer planes of metal are 18.8 Å apart. The electrode is 5 atomic planes of rock-salt TiN(001). It has r²SCAN's lattice. The oxide has its exact formula, with no further oxygen for the electrode. So thin a glass lies partly in layers along the electrodes. The learned potential PET-MAD melted the oxide and cooled it over 19 ps to its bulk's density, with springs that kept the electrode whole and the layers from mixing. r²SCAN took the lowest of 3 such stacks, tried 14 local disturbances on it (none of the last round lowered it by over 0.06 eV), and relaxed its atoms and period. It is one model, and a real interface has many structures. A barrier comes from a straight line through the oxide's inner potentials, extended towards the metal, though in a glass they can bend. ", "method": "Plane-wave PAW DFT, with waves that fade out about a cutoff of 510 eV and end at 561, a shifted 2×2×1 k-mesh and 0.2 eV of Gaussian smearing, extrapolated to none. The meta-GGA r²SCAN and the screened hybrid HSE06 each relaxed all the atoms, and the meta-GGA LAK is a single point on r²SCAN's structures. Each functional's last run had a search for lower electronic states, and a free spin unless a note says otherwise. A hybrid gives the oxide the widest gap of these, and is the least suited to the metal. The learned potential PET-MAD relaxed 14 starts at this site. r²SCAN relaxed 3 of the resulting forms, and then the lowest with its ions moved as for a higher and a lower charge. HSE06 began from r²SCAN's lowest, from any near rival of another charge, and with those moves if a level lay near the Fermi level. Before r²SCAN's lowest form was chosen, another learned potential relaxed 64 distortions of the best so far, which gave no new form to try. The lattice is the clean stack's. Every formation energy includes r²SCAN's step to a 4×4×1 mesh, which is −0.02 eV. The oxide's band edges are its bulk's in the same functional, lined up by the potential at its inner atoms. A glass's lie in the tails of its bands. The cell is neutral, so any charge on the defect comes from the electrodes, whose Fermi level sets it. Every value is for this cell's 8.6 × 10¹³ defects per cm², with no correction to a lone defect. Inside the oxide that density favours smaller charges, lowers a positive defect's levels and raises a negative one's. No value has vibrations or temperature.", "known_errors": "Against 10 measured barriers for electrons, in stacks with stoichiometric interfaces, HSE06 was 1.34 eV off on average (42% of their size), mostly too low. That failed our check, as it did no better between like cases than predicting no change. Against 8 measured barriers for electrons, in stacks with oxidised interfaces, HSE06 was 0.80 eV off on average (25% of their size), mostly too low. That failed our check, as it did no better between like cases than predicting no change. A defect's shift of the barrier had the measured sign in 9 of 9 cases in HSE06, as a median over sites, though 7 of those medians were under 0.1 eV. No formation energy or size of a shift was checked. Where this model's barriers differ from a real gate's, a defect inside the oxide can take another charge there, and its energy differs by about its charge times that. In r²SCAN, doubling the cell's area (at one k-point) lowered the formation energies of charged defects inside the oxide by 0.07 to 0.21 eV in HfO₂ (four cases, averaging 3.5% of their mean size) and by 0.4 to 0.5 eV in SiO₂ (three, 23%). It moved two in amorphous Al₂O₃ by −0.1 and +0.7 eV, the second of which had rebuilt the small cell's glass, and two at an interface by up to 0.06 eV. A harder search, from other random starts, agreed within 0.02 eV in 22 of 23 sampled cases, and lowered one O vacancy in a glass by 1.4 eV (23%). Both used only PET-MAD. Further starts from another learned potential lowered 5 of 50 cases by over 0.1 eV, by a median of 0.4 eV (19%) and up to 4.8, and the method says whether this case had those. No search annealed, so a lower form can still be missed, above all in a glass.", "conventions": "A formation energy exchanges atoms with N₂ molecules and O₂ molecules. Edges and peaks count from the Fermi level, and the near atoms' places from the defect, with z rising through the oxide from interface 1 to 2. The barrier runs from the Fermi level to the oxide's conduction edge, and HSE06's is for its own relaxed stack. The bands' shift fades towards a far electrode because the two are shorted. A peak is one in the density of Kohn–Sham states on the oxide's atoms near the defect, between −5 and +2.8 eV, and isn't a charge transition level. An orbital of both spins that lay wholly on those atoms would count as two states. The defect's charge state counts from the clean site, and is inferred from the count of electrons, the spin and the electrode's gain of Bader electrons, where those agree. Other charge states are given if they were found within 0.7 eV in r²SCAN, or 0.35 in HSE06. The electrode's gain is a tenth to four fifths of the charge, since the oxide's polarisation offsets part of it, and its outer layer can take part.", "the_site_in_the_clean_stack_in_r²SCAN": [{"atom": "O250", "bonds_angstrom": ["Hf 2.02", "Hf 2.15", "Hf 2.19"], "bader_charge": -1.35}], "formation_energy_eV": {"HSE06": 3.1, "LAK": 3.09, "r²SCAN": 3.1}, "inferred_charge_state": {"HSE06": "−1", "LAK": "−1", "r²SCAN": "−1"}, "electron_barrier_of_the_clean_interface_eV": {"HSE06": 1.36, "LAK": 1.04, "r²SCAN": 1.04}, "agreement_of_the_functionals": {"formation_energy": "the same sign in all, with a spread of 0.01 eV, or 0% of its mean size"}, "relaxed_structure": {"HSE06": {"bonds_angstrom": {"N290": {"Hf252": 2.0, "Hf260": 2.1, "Hf199": 2.23, "Hf138": 2.51}}, "new_bonds_between_host_atoms_angstrom": {"Hf185–O280": 2.49}, "largest_move_of_a_host_atom_angstrom": {"within 5 Å": 0.44, "beyond": 0.16}, "near_atoms_angstrom": {"N290": [0.0, 0.0, 0.0], "Hf252": [0.57, 1.87, -0.39], "Hf260": [-0.26, -0.55, 2.01], "Hf199": [0.75, -2.01, -0.59], "Hf138": [-2.37, -0.69, -0.43], "O149": [-0.94, -2.26, 0.74], "O280": [-2.16, 0.27, 1.37], "O135": [1.59, -1.5, 1.39], "O214": [-1.13, -1.33, -1.94], "O201": [-0.42, 1.62, -2.27], "O241": [2.03, 1.78, 0.99], "O208": [1.56, -1.17, -2.29], "O197": [-0.58, 2.87, 1.0], "O240": [2.08, 1.64, -1.9], "Hf275": [-0.04, -0.17, -3.27], "O207": [-2.91, 0.99, -1.51], "O282": [3.42, -0.65, -0.27]}}, "r²SCAN": {"bonds_angstrom": {"N290": {"Hf252": 2.0, "Hf260": 2.09, "Hf199": 2.23, "Hf138": 2.52}}, "new_bonds_between_host_atoms_angstrom": {"Hf185–O280": 2.47}, "largest_move_of_a_host_atom_angstrom": {"within 5 Å": 0.47, "beyond": 0.17}}}, "other_minima_without_the_electronic_search": {"r²SCAN": [{"eV_higher": 0.04, "bonded_to": "four Hf"}]}, "electrons": {"HSE06": {"oxide_edges_nearest_the_defect_in_the_clean_stack_eV": {"valence": -4.31}, "those_edges_as_the_layer_of_defects_shifts_them_eV": {"valence": -4.09, "conduction": 1.46}, "peaks_that_it_adds_in_that_gap": [{"eV": -3.76, "state": "filled", "states_on_the_near_atoms": 1.7, "mostly_on": ["N290"]}, {"eV": -3.39, "state": "filled", "states_on_the_near_atoms": 1.8, "mostly_on": ["N290"]}], "bader_electrons_gained_by_the_electrode": -0.43, "bader_charges": {"N290": -1.75, "Hf252": 2.67, "Hf260": 2.67, "Hf199": 2.74, "Hf138": 2.73}, "their_changes_from_the_clean_stack": {"Hf252": -0.1, "Hf260": -0.06, "Hf199": -0.04, "Hf138": -0.02}, "spin_on_the_near_atoms_muB": 0.0, "shift_of_the_oxide's_bands_eV_by_distance_from_that_interface": {"4 Å": 0.15, "7 Å": 0.17, "10 Å": 0.22, "12 Å": 0.19, "15 Å": 0.15}}, "LAK": {"oxide_edges_nearest_the_defect_in_the_clean_stack_eV": {"valence": -3.69, "conduction": 0.9}, "those_edges_as_the_layer_of_defects_shifts_them_eV": {"valence": -3.46, "conduction": 1.13}, "peaks_that_it_adds_in_that_gap": [{"eV": -3.33, "state": "filled", "states_on_the_near_atoms": 1.8, "mostly_on": ["N290"]}, {"eV": -2.89, "state": "filled", "states_on_the_near_atoms": 1.8, "mostly_on": ["N290"]}], "bader_electrons_gained_by_the_electrode": -0.45, "bader_charges": {"N290": -1.77, "Hf252": 2.68, "Hf260": 2.68, "Hf199": 2.75, "Hf138": 2.73}, "their_changes_from_the_clean_stack": {"Hf252": -0.09, "Hf260": -0.07, "Hf199": -0.03, "Hf138": -0.02}, "spin_on_the_near_atoms_muB": 0.0, "shift_of_the_oxide's_bands_eV_by_distance_from_that_interface": {"4 Å": 0.15, "7 Å": 0.16, "10 Å": 0.24, "12 Å": 0.2, "15 Å": 0.14}}, "r²SCAN": {"oxide_edges_nearest_the_defect_in_the_clean_stack_eV": {"valence": -3.53}, "those_edges_as_the_layer_of_defects_shifts_them_eV": {"valence": -3.31, "conduction": 1.13}, "peaks_that_it_adds_in_that_gap": [{"eV": -2.9, "state": "filled", "states_on_the_near_atoms": 3.0, "mostly_on": ["N290"]}], "bader_electrons_gained_by_the_electrode": -0.43, "bader_charges": {"N290": -1.72, "Hf252": 2.63, "Hf260": 2.62, "Hf199": 2.7, "Hf138": 2.68}, "their_changes_from_the_clean_stack": {"Hf252": -0.1, "Hf260": -0.07, "Hf199": -0.03, "Hf138": -0.02}, "spin_on_the_near_atoms_muB": 0.0, "shift_of_the_oxide's_bands_eV_by_distance_from_that_interface": {"4 Å": 0.14, "7 Å": 0.16, "10 Å": 0.23, "12 Å": 0.18, "15 Å": 0.13}}}, "run_times": ["search of the defect's forms with the learned potential PET-MAD (289 atoms): 217 s on 16 vCPUs (AMD EPYC).", "relaxation with r²SCAN (289 atoms): 139 s on 16 vCPUs (AMD EPYC).", "single point with r²SCAN, 3 runs (289 atoms): 343 to 1,811 s each on 32 vCPUs (AMD EPYC, AMD EPYC 9755).", "relaxation with r²SCAN, 5 runs (289 atoms): 491 to 3,823 s each on 32 vCPUs (AMD EPYC, AMD EPYC 9755, Intel Xeon).", "relaxations with a learned potential, and not DFT (289 atoms): 13 s on one shared H100.", "single point with r²SCAN (289 atoms): 20 s on one H100.", "single point with HSE06 (289 atoms): 304 s on one H200.", "relaxation with HSE06 (289 atoms): 69 s on one H200.", "single point with HSE06, 2 runs (289 atoms): 296 to 321 s each on one H100.", "relaxation with HSE06 (289 atoms): 62 s on one H100.", "single point with LAK (289 atoms): 721 s on 32 vCPUs (AMD EPYC).", "single point with LAK (289 atoms): 58 s on one H100."]}